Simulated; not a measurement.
{"formula": "K3Eu(AsO4)2", "space_group": "P2_1/m", "property": "Bader charges", "method": {"name": "r²SCAN, with Bader's analysis of the density", "program": "our DFT code", "known_error": "In our tests on over 100 crystals, our DFT code's and VASP's mean charges of an element differed by 0.01 e in the median, and by about 0.3 e at most, in perchlorates, where our DFT code's match a calculation with all the electrons."}, "notes": ["A Bader charge is not an oxidation state: in a salt it's usually smaller, and in an alloy it also counts how the atoms share the space.", "Our own script averages the atoms' charges, and gives any maximum of the density on a bond between two like atoms of a non-metal or metalloid to those atoms.", "The remaining notes are on the crystal's structure and ground state.", "r²SCAN puts Eu's filled 4f levels too high, which narrows the gap of a compound of divalent Eu or closes it, and its volume can be 5% too small. It also binds trivalent Eu too weakly, by about 0.6 eV for each Eu atom beyond its usual error, in our test against measurement.", "Beside the open 4f shell of trivalent Ce, Eu or Yb, the gap in r²SCAN usually opens at the 4f levels, and was 4 to 8 times too narrow in our tests on five oxides.", "r²SCAN can choose the wrong magnetic order, or give one to a crystal that really has none."], "caution": "The crystal's structure or ground state is in some doubt; see the notes after the results.", "structure": {"cell": {"a": 7.526, "b": 5.898, "c": 9.788, "beta": 91.14}, "sites": [["K", "2e", 0.0052, 0.25, 0.1937], ["K", "2e", 0.308, 0.25, 0.9181], ["K", "2e", 0.8647, 0.25, 0.5861], ["Eu", "2e", 0.5091, 0.25, 0.2849], ["As", "2e", 0.3144, 0.25, 0.5731], ["As", "2e", 0.7412, 0.25, 0.9109], ["O", "2e", 0.2027, 0.25, 0.4213], ["O", "2e", 0.5304, 0.25, 0.5312], ["O", "2e", 0.674, 0.25, 0.0751], ["O", "2e", 0.9619, 0.25, 0.8987], ["O", "4f", 0.2624, 0.0184, 0.6668], ["O", "4f", 0.3431, 0.5157, 0.1673]], "relaxed_in": "r²SCAN", "starting_structure": "a guess, made by putting other elements into another crystal's structure, and relaxing or resizing it with learned potentials"}, "values": {"mean_charges_e": {"K": 0.87, "Eu": 2.19, "As": 2.78, "O": -1.3}, "mean_basin_volumes_Å3": {"K": 18.9, "Eu": 15.1, "As": 7.6, "O": 16.3}}, "ground_state": {"method": "r²SCAN", "program": "our DFT code", "energy_above_hull_meV_per_atom": 0, "magnetic_order": "ferromagnetic", "kind_of_order_is_decided_in_this_method": false}, "notes_on_the_results": {"notes": ["The remaining notes are on the crystal's structure and ground state.", "The crystal's relaxation moved far from the starting structure.", "Its Eu has a moment of about 6 μB, which marks it as trivalent, or nearly so. The real trivalent ion has no moment in its ground state, since its orbital moment, which is left out here, cancels its spin. r²SCAN also puts its one empty majority-spin 4f level at or just above the Fermi level, which closes any real gap or makes it far too narrow.", "The magnetic order is undecided, since the lowest states are too close to rank with confidence."]}, "run_times": {"this_property": ["Our DFT code, r²SCAN single point with Bader charges (28 atoms, 96 k-points, spin-polarised): 2.0 min on 16 vCPUs (Intel Xeon)."]}}